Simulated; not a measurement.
{"formula": "Co(PF6)2", "space_group": "P-1", "property": "refractive index and optical absorption", "method": {"name": "r²SCAN+U+rVV10 by independent particles, moved to HSE06's gap, without excitons, local fields, phonons or spin–orbit coupling", "program": "dft", "known_error": "We have no test on magnets, and in our tests on 54 other crystals with direct gaps over 1.2 eV, it missed the refractive index measured below the gap by 3% on average."}, "notes": ["In a magnet one shift for all transitions is crude, and those within an ion's own shell, which colour many such crystals, are missing. Local fields would lower the index and the absorption most for light polarised perpendicular to its layers. In our tests on four layered semiconductors, that index less the one within the layers was 0.2 to 0.6 too high, so a large birefringence may be half the real one, and a small one many times too small or of the wrong sign.", "The onsets share the error of HSE06's gap. In our tests on 44 magnetic insulators of 3d metals, HSE06 missed the measured gap, mostly an edge of absorption, by 0.7 eV on average, and was usually too wide.", "The remaining notes are on the crystal's structure and ground state.", "In our tests on five chlorides and bromides, the gap in r²SCAN with a U was up to 1.5 eV too narrow. We have tested no fluoride, whose gap may be several eV too narrow.", "r²SCAN+U+rVV10 can choose the wrong magnetic order, or give one to a crystal that really has none."], "caution": "Some of these results are doubtful; see the notes after them.", "values": {"refractive_index_at_long_wavelengths": 1.44, "electronic_permittivity": 2.07, "refractive_index_at_589_nm": 1.44, "birefringence_at_long_wavelengths": 0.001, "birefringence_at_589_nm": 0.001, "abbe_number": 110, "onset_of_direct_absorption_at_1_per_μm_eV": 6.62, "onset_above_band_gap_eV": 1.28, "onset_of_direct_absorption_at_10_per_μm_eV": 9.03, "direct_absorption_at_589_nm_per_μm": 0, "efficiency_of_an_ideal_solar_cell_0.5_μm_thick_by_direct_absorption_percent": 0.0}, "structure": {"cell": {"a": 4.726, "b": 5.056, "c": 8.152, "alpha": 74.55, "beta": 90.04, "gamma": 62.06}, "sites": [["Co", "1a", 0, 0, 0], ["P", "2i", 0.2572, 0.5054, 0.7397], ["F", "2i", 0.0053, 0.2832, 0.421], ["F", "2i", 0.0101, 0.7138, 0.8609], ["F", "2i", 0.083, 0.2781, 0.7941], ["F", "2i", 0.4234, 0.7155, 0.7155], ["F", "2i", 0.491, 0.7263, 0.0701], ["F", "2i", 0.501, 0.7253, 0.3517]], "relaxed_in": "r²SCAN+U+rVV10 (U = 2.3 eV on Co)", "starting_structure": "a guess, made by putting other elements into a known structure and scaling its cell"}, "ground_state": {"method": "r²SCAN+U+rVV10", "program": "dft", "energy_above_hull_meV_per_atom": 16, "magnetic_order": "antiferromagnetic", "kind_of_order_is_decided_in_this_method": false}, "notes_on_the_results": {"notes": ["Every transition is moved up by 1.21 eV, which makes the least direct gap 5.35 eV, as in HSE06. That is also its band gap, to within 0.02 eV.", "The transition across r²SCAN+U+rVV10's least direct gap is forbidden or nearly so: its Kane energy 2|p|²/m is under 0.01 eV. No transition at that point up to 3.0 eV higher has a mean Kane energy of 1 eV.", "Direct absorption that is under 1 per μm, but can still matter in a thick piece, begins at the least direct gap of 5.35 eV.", "Some polarisation reaches 1 per μm at 6.29 eV, but from 6.42 to 6.60 eV none does, and only at 6.68 eV do they all. The first polarisation lies at 12° from b and the last at 45° from a, 79° apart. In between, the strongest absorption falls back to 0.17 per μm, at 6.57 eV.", "Up to 12 eV, the mean ε₂, smoothed, has peaks of 0.29 at 7.8 eV and 0.79 at 11.1 eV.", "A weaker band lies below the main absorption, and the onset at 1 per μm may be either's.", "The remaining notes are on the crystal's structure and ground state.", "The magnetic order is undecided, since the lowest states are too close to rank with confidence."]}, "run_times": {"this_property": ["HSE06 single point with band energies (30 atoms, 16 k-points, bands at 5 k-points, spin-polarised): 65 s on 16 vCPUs (AMD EPYC).", "r²SCAN+U+rVV10 single point with independent-particle optics, 2 runs (30 atoms, 128 k-points, spin-polarised): 3.1 min (1 k-point for the optics, 58 empty bands) and 35 min (87 empty bands) on 16 vCPUs (AMD EPYC).", "Together these used 11 vCPU-hours."]}}